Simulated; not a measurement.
{"formula": "Li4VF7", "space_group": "F-43m", "property": "magnetic ground state among collinear orders", "method": {"name": "r²SCAN+U (U = 1 eV on V)", "program": "dft", "known_error": "On oxides and halides with a U in our tests, it told rightly whether a magnet has a net moment or is an antiferromagnet in 158 of 184, missed measured ordered moments by 0.3 μB on average, and gave an order to 10 of 11 that really have none. Its competing phases and elements may have used any of our builds. Put on one zero, their energies agreed within 0.13 meV per atom in nine of ten, but about one magnetic run in fifty ended in another state."}, "notes": ["The moments are spins alone, and a site's is that within a sphere whose radius is about 0.4 of its atom's shortest bond.", "In our tests on five chlorides and bromides, the gap in r²SCAN with a U was up to 1.5 eV too narrow. We have tested no fluoride, whose gap may be several eV too narrow."], "caution": "Some of these results are doubtful; see the notes after them.", "values": {"magnetic_order": "ferromagnetic", "kind_of_order_is_decided_in_this_method": false, "net_moment_μB_per_formula_unit": 2.0, "magnetisation_T": 0.16, "site_moments_μB": {"V": 1.56}, "list_of_orders": [{"order": "parallel spins", "energy_meV_per_magnetic_atom": 0}, {"order": "spins opposed in half of the V–V pairs at 5.86 Å", "energy_meV_per_magnetic_atom": 0.0}, {"order": "spins opposed in 2/3 of the V–V pairs at 5.86 Å", "energy_meV_per_magnetic_atom": 0.0}, {"order": "no moments", "energy_meV_per_magnetic_atom": 2284}]}, "structure": {"cell": {"a": 8.28}, "sites": [["Li", "16e", 0.374, 0.374, 0.374], ["V", "4a", 0, 0, 0], ["F", "4c", 0.25, 0.25, 0.25], ["F", "24f", 0.237, 0, 0]], "relaxed_in": "r²SCAN+U (U = 1 eV on V)", "starting_structure": "a calculated one from the Materials Project"}, "ground_state": {"method": "r²SCAN+U", "program": "dft", "energy_above_hull_meV_per_atom": 32}, "notes_on_the_results": {"notes": ["By their coarse meshes of k-points, the list's energies can be several meV off.", "The lowest orders that were compared lie within 1 meV per magnetic atom of each other, so in this method the crystal would order only below about 10 K, if at all, unless other pairs of spins couple more strongly.", "The magnetic order is undecided, since the lowest states are too close to rank with confidence. One of them has opposed spins and no net moment, and the values are for another.", "This is the lowest state found from four collinear starts. The list's distances and energies, per V, are from rougher runs with fewer k-points, on the structure relaxed from parallel spins. With the full k-points, and relaxed only where that promised a gain, the best other state lies within 0.1 meV per V of it. The gap depends on the order: in r²SCAN+U and on the same k-points, another state, with opposed spins and no net moment, has a gap that is 0.05 eV wider. In the list, the state at +2284 is a metal.", "The electrons with a U may settle in several states, and this is the lowest that a search found in this cell. The orbitals with a U have less symmetry than the starting structure, and the atoms were free to follow. A run that starts from free atoms' orbitals, with high parallel spins, ends instead in a metal. That lies 49 meV per atom above the lowest state that a search of the orbitals finds, with both on a starting guess that a learned potential had relaxed and DFT hadn't."]}}